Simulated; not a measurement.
{"material": "amorphous SiO₂/largely crystalline HfO₂ with an oxide layer of 50% Al and 50% In", "family": "dipole layers between amorphous silica and largely crystalline hafnia", "design": {"dopant": "Al", "codopant": "In", "share": 50}, "added_cations_1e14_per_cm2": {"Al": 3.63, "In": 3.63}, "method": "Learned potentials made this structure. NEP89 quenched the two films, and PET-MAD relaxed them, and then, with every mass set to 25 u, melted the middle of the stack at 5000 K, held it at 3200 K for 4.5 ps, cooled it to 1400 K in 9 ps and then to 100 K, and relaxed it. r²SCAN at 500 eV (PAW, Γ point, dipole correction) then relaxed it for up to 12 steps, towards 0.12 eV/Å. Atoms tagged 0 stayed where the potentials put them, and those tagged 2 moved as one body. The undoped stacks' and crystalline oxides' values were calculated beforehand in the DFT code, with the same PAW files. A threshold shift is the vacuum step of a blank, which is the same stack with a layer of HfO₂, less this stack's.", "check_against_measurements": "This method missed its check: for six elements, differences between mean shifts were 0.32 V off, where 0.25 was allowed and predicting no change gives 0.44. That supports a large change's direction, and not its size. The other quantities are unchecked. Measured with Al alone, in other stacks: +40 mV for each 10¹⁴/cm² (Suarez-Segovia et al., IEEE Electron Device Letters), and +0.12 V for 0.56 nm of its oxide (Zheng et al., IEEE Transactions on Electron Devices, 2022). No measured shift was compared for In.", "limits": "There is no silicon channel, gate metal or fixed charge, and the layer was put at the interface by hand. The potentials have no explicit long-range electrostatics. PET-MAD's energies favour large dipoles more than r²SCAN's do, so it probably exaggerates differences between layers. The slab's free faces can set its gap. The melt's height is fixed by an assumed volume for each oxide, which the added thickness mostly repeats.", "note": "This is one small glass. Its step scatters from glass to glass by 0.6 to 1.2 V, depending on the layer, so only the mean of many is a prediction. A state's shares are as the DFT code divides it among the atoms, and another division would give other shares.", "zero_of_the_shifts": "The blank only adds HfO₂ to HfO₂, which should shift nothing, yet its vacuum step lies 0.26 ± 0.05 V from that of the stack with no layer, for an unknown cause. So the zero of these shifts is unsure by about that much, and those from the blank were mostly more negative than the measured ones.", "threshold_shift_of_all_cells_V": {"mean": 0.037, "standard_error": 0.075, "cells": 128, "mean_from_the_stack_with_no_layer": 0.302}, "r2SCAN": {"vacuum_step_hafnia_less_silica_eV": -1.726, "slab_gap_eV": 3.509, "highest_filled_state_shares": {"Si": 0.03, "O": 0.96, "Hf": 0.01, "Al": 0.0, "In": 0.0}, "lowest_empty_state_shares": {"Si": 0.01, "O": 0.55, "Hf": 0.1, "Al": 0.03, "In": 0.3}, "threshold_shift_V": 0.198, "largest_force_left_eV_per_angstrom": 0.058, "dopants": {"Al": {"effective_coordination_number": 4.18, "oxygen_bond_angstrom": 1.798, "share_of_its_oxygens_on_Si": 0.24, "share_of_its_oxygens_on_Hf": 0.71}, "In": {"effective_coordination_number": 4.47, "oxygen_bond_angstrom": 2.118, "share_of_its_oxygens_on_Si": 0.33, "share_of_its_oxygens_on_Hf": 0.67}}, "Si_O_Si_bridges": 41, "oxygens_on_one_Si": 14, "O_O_bonds": 0}, "structure_from_the_learned_potentials": {"cell_angstrom": [10.5, 10.5, 29.0], "elements": "Si O O O O O O O O O Si O Si O O Si Si Si O O O O Si O O O O O Si O O Si O O O Si Si O O O O O O O O Si O Si O O Si Si Si O Si Si Si Si O O Si O O Si O O O Si O O Si O O O Hf Hf Hf O O Hf Hf O O O O Hf O O O Hf O O Hf O O O Hf O O Hf Hf Hf O Hf O O O O Hf O Hf O O O Hf Hf O O O O Hf O Hf O Hf O O O O Hf O O O O O O O Hf O O O O Hf Hf Al O In O O O O Al In In Al In O O O Al O O O O", "tags": "10111111100010110000100100100100111111000100100010111111100011001100011121121111111122221112121212122121122122222111212221212212122211211121122211111111111111111111", "positions_angstrom": [[5.37, 3.394, 11.152], [1.604, 3.578, 8.753], [8.798, 1.499, 10.061], [1.585, 2.32, 11.085], [7.575, 5.46, 12.349], [8.098, 9.54, 9.773], [7.493, 0.18, 12.019], [5.96, 4.657, 10.293], [5.598, 9.338, 10.688], [5.848, 6.997, 9.116], [1.526, 3.075, 7.22], [8.261, 9.441, 5.489], [7.798, 1.652, 11.362], [1.726, 1.472, 7.155], [9.841, 6.489, 12.003], [0.542, 7.556, 11.88], [8.939, 3.014, 6.135], [4.393, 4.19, 7.162], [9.164, 0.213, 7.612], [5.529, 4.785, 6.104], [3.646, 0.614, 10.62], [5.599, 0.946, 6.318], [9.341, 0.075, 5.995], [0.149, 8.516, 13.187], [7.541, 5.536, 7.674], [2.897, 3.779, 6.557], [2.674, 0.891, 15.572], [0.413, 10.182, 5.733], [8.28, 0.438, 8.933], [2.019, 7.12, 12.365], [4.138, 5.215, 8.395], [7.196, 8.347, 6.121], [1.92, 4.887, 11.13], [7.606, 8.048, 11.91], [1.128, 10.461, 10.34], [8.406, 1.629, 16.35], [1.545, 9.112, 9.569], [5.529, 3.548, 12.782], [1.435, 9.415, 7.973], [3.192, 10.084, 6.084], [8.231, 4.339, 5.432], [8.394, 2.617, 12.482], [5.116, 2.912, 7.858], [6.744, 0.899, 8.648], [8.323, 6.583, 9.894], [7.1, 5.345, 6.114], [7.702, 2.66, 7.159], [7.386, 6.855, 8.617], [3.083, 8.696, 9.909], [7.171, 6.848, 5.434], [2.247, 3.545, 10.287], [4.957, 5.779, 9.694], [2.147, 0.827, 11.255], [6.346, 2.161, 10.818], [4.283, 9.809, 9.889], [8.286, 6.612, 11.516], [7.168, 9.382, 11.106], [1.708, 10.411, 6.716], [7.702, 8.119, 7.651], [9.097, 1.572, 5.344], [2.59, 2.478, 16.018], [0.563, 6.298, 15.284], [4.488, 10.1, 8.314], [6.295, 1.896, 7.456], [0.589, 8.019, 10.315], [2.176, 0.412, 12.783], [5.653, 8.899, 6.139], [4.717, 10.113, 6.704], [10.487, 3.394, 6.646], [3.858, 3.309, 10.539], [2.937, 5.824, 12.012], [4.073, 6.279, 10.943], [4.631, 6.048, 23.656], [0.651, 7.688, 18.047], [7.409, 3.941, 13.56], [6.07, 9.551, 22.13], [0.028, 4.334, 16.048], [9.155, 5.31, 17.51], [8.525, 8.889, 18.197], [8.208, 1.308, 19.55], [2.198, 8.102, 19.571], [3.415, 2.056, 19.689], [3.416, 9.802, 19.813], [6.223, 6.182, 19.912], [2.189, 6.05, 23.605], [0.819, 2.55, 22.124], [9.882, 9.55, 23.656], [4.955, 0.801, 21.838], [1.189, 6.068, 19.988], [4.848, 0.741, 19.499], [1.592, 3.432, 15.201], [10.204, 7.8, 21.842], [4.898, 5.968, 18.022], [4.956, 7.799, 21.843], [3.03, 8.736, 15.593], [10.205, 4.301, 21.84], [10.302, 9.608, 17.533], [2.189, 2.55, 23.598], [3.487, 7.457, 18.172], [8.736, 4.299, 23.233], [6.073, 2.55, 22.135], [7.75, 4.685, 19.41], [9.882, 6.05, 23.656], [7.367, 7.887, 19.484], [0.829, 9.504, 20.074], [4.955, 4.299, 21.842], [2.231, 0.798, 21.643], [8.808, 4.724, 14.938], [0.82, 6.051, 22.13], [2.189, 9.554, 23.603], [3.483, 4.298, 23.23], [7.44, 2.553, 23.612], [7.483, 4.296, 21.649], [6.264, 2.197, 19.983], [2.198, 3.96, 19.264], [7.608, 5.77, 16.207], [7.483, 0.805, 21.649], [0.922, 2.586, 20.066], [7.482, 7.8, 21.648], [4.63, 9.549, 23.654], [3.483, 0.798, 23.228], [8.837, 3.09, 19.593], [6.07, 6.049, 22.132], [6.568, 7.333, 17.482], [3.484, 7.798, 23.232], [7.44, 9.553, 23.603], [6.358, 9.632, 19.944], [2.233, 4.302, 21.644], [10.021, 0.706, 18.745], [8.734, 7.799, 23.232], [9.884, 2.548, 23.653], [10.204, 0.799, 21.838], [3.914, 5.668, 16.23], [7.425, 1.405, 17.679], [4.631, 2.547, 23.657], [6.594, 4.701, 17.73], [4.567, 0.47, 17.518], [1.725, 0.828, 19.472], [7.44, 6.051, 23.605], [3.948, 4.773, 19.162], [8.872, 6.378, 19.657], [2.232, 7.8, 21.648], [0.82, 9.55, 22.128], [8.736, 0.799, 23.233], [4.417, 4.704, 14.775], [8.906, 0.084, 16.103], [5.539, 1.428, 15.827], [6.173, 5.02, 14.966], [1.121, 4.978, 17.741], [4.143, 3.012, 15.56], [0.336, 8.998, 15.662], [10.437, 6.131, 18.641], [7.314, 9.089, 16.243], [1.715, 9.734, 14.253], [3.245, 10.103, 16.697], [2.221, 6.963, 16.39], [1.836, 10.085, 17.777], [8.422, 7.509, 15.353], [9.661, 2.594, 16.501], [10.087, 7.689, 14.727], [2.225, 2.551, 17.601], [7.353, 2.262, 15.236], [3.506, 5.28, 13.41], [5.802, 9.99, 15.326]]}, "structure_after_r2SCAN": {"cell_angstrom": [10.5, 10.5, 29.0], "elements": "Si O O O O O O O O O Si O Si O O Si Si Si O O O O Si O O O O O Si O O Si O O O Si Si O O O O O O O O Si O Si O O Si Si Si O Si Si Si Si O O Si O O Si O O O Si O O Si O O O Hf Hf Hf O O Hf Hf O O O O Hf O O O Hf O O Hf O O O Hf O O Hf Hf Hf O Hf O O O O Hf O Hf O O O Hf Hf O O O O Hf O Hf O Hf O O O O Hf O O O O O O O Hf O O O O Hf Hf Al O In O O O O Al In In Al In O O O Al O O O O", "tags": "10111111100010110000100100100100111111000100100010111111100011001100011121121111111122221112121212122121122122222111212221212212122211211121122211111111111111111111", "positions_angstrom": [[5.268, 3.412, 11.107], [1.604, 3.578, 8.753], [8.746, 1.558, 10.047], [1.503, 2.415, 11.113], [7.398, 5.619, 12.227], [8.09, 9.571, 9.798], [7.495, 0.296, 12.022], [5.893, 4.674, 10.286], [5.559, 9.47, 10.721], [5.848, 6.997, 9.116], [1.526, 3.075, 7.22], [8.261, 9.441, 5.489], [7.73, 1.77, 11.332], [1.726, 1.472, 7.155], [9.75, 6.63, 12.041], [0.423, 7.715, 11.816], [8.939, 3.014, 6.135], [4.393, 4.19, 7.162], [9.164, 0.213, 7.612], [5.529, 4.785, 6.104], [3.603, 0.784, 10.44], [5.599, 0.946, 6.318], [9.341, 0.075, 5.995], [-0.019, 8.811, 12.982], [7.541, 5.536, 7.674], [2.897, 3.779, 6.557], [2.25, 1.376, 15.389], [0.413, 10.182, 5.733], [8.28, 0.438, 8.933], [1.894, 7.277, 12.286], [4.138, 5.215, 8.395], [7.196, 8.347, 6.121], [1.785, 5.019, 11.023], [7.556, 8.169, 11.918], [1.088, 10.549, 10.324], [7.975, 2.148, 16.259], [1.514, 9.185, 9.57], [5.379, 3.572, 12.731], [1.435, 9.415, 7.973], [3.192, 10.084, 6.084], [8.231, 4.339, 5.432], [8.224, 2.818, 12.437], [5.116, 2.912, 7.858], [6.744, 0.899, 8.648], [8.34, 6.66, 9.883], [7.1, 5.345, 6.114], [7.702, 2.66, 7.159], [7.386, 6.855, 8.617], [3.043, 8.808, 9.982], [7.171, 6.848, 5.434], [2.155, 3.63, 10.288], [4.92, 5.81, 9.683], [2.148, 0.943, 11.166], [6.246, 2.18, 10.778], [4.255, 9.904, 9.886], [8.22, 6.742, 11.49], [7.133, 9.502, 11.117], [1.708, 10.411, 6.716], [7.702, 8.119, 7.651], [9.097, 1.572, 5.344], [2.153, 2.953, 15.859], [0.179, 6.8, 15.144], [4.488, 10.1, 8.314], [6.295, 1.896, 7.456], [0.501, 8.101, 10.237], [2.394, 0.475, 12.664], [5.653, 8.899, 6.139], [4.717, 10.113, 6.704], [10.487, 3.394, 6.646], [3.753, 3.404, 10.531], [2.788, 5.978, 11.891], [3.98, 6.368, 10.863], [4.19, 6.749, 23.409], [0.247, 8.302, 17.825], [7.173, 4.158, 13.473], [5.629, 10.252, 21.882], [-0.342, 4.83, 15.913], [8.781, 5.876, 17.344], [8.167, 9.445, 17.973], [7.854, 1.938, 19.39], [1.803, 8.839, 19.319], [3.036, 2.736, 19.433], [3.032, 10.509, 19.581], [5.795, 6.85, 19.68], [1.748, 6.751, 23.358], [0.378, 3.252, 21.877], [9.441, 10.251, 23.408], [4.514, 1.502, 21.591], [0.765, 6.703, 19.764], [4.489, 1.437, 19.213], [1.172, 3.9, 15.015], [9.763, 8.502, 21.594], [4.536, 6.588, 17.854], [4.515, 8.5, 21.595], [2.627, 9.197, 15.473], [9.764, 5.002, 21.593], [9.898, 10.206, 17.306], [1.748, 3.252, 23.35], [3.125, 8.072, 18.008], [8.295, 5.0, 22.986], [5.632, 3.251, 21.887], [7.347, 5.307, 19.213], [9.441, 6.751, 23.408], [6.963, 8.537, 19.241], [0.406, 10.197, 19.84], [4.514, 5.0, 21.594], [1.79, 1.499, 21.395], [8.474, 5.179, 14.804], [0.38, 6.752, 21.882], [1.748, 10.255, 23.355], [3.042, 4.999, 22.983], [6.999, 3.254, 23.364], [7.042, 4.997, 21.402], [5.865, 2.911, 19.758], [1.795, 4.657, 19.122], [7.247, 6.274, 15.98], [7.042, 1.507, 21.402], [0.506, 3.262, 19.83], [7.041, 8.501, 21.401], [4.189, 10.25, 23.406], [3.042, 1.5, 22.98], [8.449, 3.732, 19.413], [5.629, 6.75, 21.884], [6.194, 7.93, 17.242], [3.043, 8.5, 22.984], [6.999, 10.255, 23.355], [5.974, 10.321, 19.701], [1.792, 5.003, 21.396], [9.614, 1.337, 18.489], [8.294, 8.501, 22.985], [9.443, 3.25, 23.406], [9.763, 1.501, 21.59], [3.579, 6.207, 16.071], [7.011, 1.935, 17.577], [4.19, 3.249, 23.409], [6.205, 5.308, 17.537], [4.177, 1.02, 17.254], [1.345, 1.531, 19.189], [6.999, 6.752, 23.357], [3.566, 5.382, 18.957], [8.453, 7.022, 19.451], [1.792, 8.501, 21.4], [0.379, 10.251, 21.881], [8.295, 1.501, 22.985], [4.115, 5.136, 14.747], [8.469, 0.626, 15.93], [5.048, 1.859, 15.424], [5.862, 5.414, 14.783], [0.786, 5.618, 17.533], [3.725, 3.487, 15.483], [-0.125, 9.568, 15.405], [10.018, 6.769, 18.429], [6.932, 9.598, 15.964], [1.364, 10.158, 14.081], [2.854, 10.589, 16.523], [1.837, 7.429, 16.262], [1.452, 10.598, 17.6], [8.047, 8.004, 15.109], [9.218, 3.134, 16.384], [9.728, 8.162, 14.526], [1.698, 3.039, 17.422], [6.93, 2.716, 15.123], [3.316, 5.407, 13.274], [5.399, 10.44, 15.013]]}, "run_times": ["melt and quench of 2 cells with the learned potential PET-MAD, 64 runs (164 atoms): 1,983 to 5,738 s each on 4 vCPUs (AMD EPYC, Intel Xeon).", "r²SCAN relaxation, 128 runs (164 atoms): 97 to 1,461 s each on 16 vCPUs (AMD EPYC, Intel Xeon).", "HSE06 single point, 4 runs (164 atoms): 412 to 609 s each on 16 vCPUs (AMD EPYC)."]}